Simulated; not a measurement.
{"formula": "Ti3Ni2Ga4", "space_group": "C2/m", "property": "Bader charges", "method": {"name": "r²SCAN, with Bader's analysis of the density", "program": "our DFT code", "known_error": "In our tests on over 100 crystals, our DFT code's and VASP's mean charges of an element differed by 0.01 e in the median, and by about 0.3 e at most, in perchlorates, where our DFT code's match a calculation with all the electrons."}, "notes": ["Sites are numbered by element in the order of the structure's list, and are given only where an element's atoms differ by 0.05 e or more.", "A Bader charge is not an oxidation state: in a salt it's usually smaller, and in an alloy it also counts how the atoms share the space.", "Our own script averages the atoms' charges, and gives any maximum of the density on a bond between two like atoms of a non-metal or metalloid to those atoms.", "Electrons between the atoms, as in an electride, count as an atom's unless the density has a maximum there."], "caution": "The crystal's structure or ground state is in some doubt; see the notes after the results.", "structure": {"cell": {"a": 9.211, "b": 4.17, "c": 7.746, "beta": 120.07}, "sites": [["Ti", "2a", 0, 0, 0], ["Ti", "4i", 0.3389, 0, 0.3291], ["Ni", "4i", 0.3918, 0, 0.723], ["Ga", "4i", 0.0848, 0, 0.4102], ["Ga", "4i", 0.3055, 0, 0.9629]], "relaxed_in": "r²SCAN", "starting_structure": "a calculated one from the Alexandria database"}, "values": {"mean_charges_e": {"Ti": 1.26, "Ni": -0.87, "Ga": -0.51}, "charges_of_unlike_sites_e": {"Ga1": -0.46, "Ga2": -0.56}, "mean_basin_volumes_Å3": {"Ti": 10.9, "Ni": 15.0, "Ga": 16.5}}, "ground_state": {"method": "r²SCAN", "program": "our DFT code", "energy_above_hull_meV_per_atom": 18, "magnetic_order": "ferromagnetic", "kind_of_order_is_decided_in_this_method": false}, "notes_on_the_results": {"notes": ["The remaining notes are on the crystal's structure and ground state.", "The magnetic order is undecided, since the lowest states are too close to rank with confidence. DFT often gives a metal weak moments that the real one lacks, so this one's may not be real."]}, "run_times": {"this_property": ["Our DFT code, r²SCAN single point with Bader charges (9 atoms, 768 k-points, spin-polarised): 55 s on 16 vCPUs (AMD EPYC)."]}}